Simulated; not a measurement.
{"formula": "Sr2FeGeO6", "space_group": "Fm-3m", "property": "magnetic moments under pressure", "method": {"name": "r²SCAN+U (U = 2.5 eV on Fe), from cells of slightly less and more volume with the shape and atoms relaxed, at 0 K", "program": "dft", "known_error": "In our tests of r²SCAN on three strongly magnetic metals, the net moment's fall with pressure was within 12% of the measured one in two of them, but three times too small in YFe₂, and in 29 crystals whose d ln m/d ln V was 1 or more, another meta-GGA found no magnetic order in half, and typically differed by a factor of two in the rest."}, "notes": ["The remaining notes are on the crystal's structure and ground state.", "r²SCAN+U can choose the wrong magnetic order, or give one to a crystal that really has none."], "caution": "Some of these results are doubtful; see the notes after them.", "structure": {"cell": {"a": 7.683}, "sites": [["Sr", "8c", 0.25, 0.25, 0.25], ["Fe", "4a", 0, 0, 0], ["Ge", "4b", 0.5, 0.5, 0.5], ["O", "24e", 0.2535, 0, 0]], "relaxed_in": "r²SCAN+U (U = 2.5 eV on Fe)", "starting_structure": "a calculated one from the Alexandria database"}, "values": {"log_moment_slope_with_log_volume": null, "hydrostatic_bulk_modulus_GPa": 137}, "ground_state": {"method": "r²SCAN+U", "program": "dft", "energy_above_hull_meV_per_atom": 67, "magnetic_order": "ferromagnetic"}, "notes_on_the_results": {"notes": ["With 2% less and more volume (steps of 0.02 in ln V), and the shape and atoms relaxed, in the same magnetic order, the pressure changes by +3.33 and −2.17 GPa, which is a bulk modulus of 137 GPa.", "The integral of the spin density's size, which is 0.44 μB per atom, changes by −1.27% when squeezed and by +7.02% when stretched. Those make no single slope, as where the spin state changes. The squeezed side alone gives a d ln m/d ln V of 0.64 and the stretched side 3.51, and neither counts as a result.", "Its elastic constants didn't settle whether the structure is mechanically stable, and these results are for it with its symmetry kept.", "The remaining notes are on the crystal's structure and ground state.", "The crystal comes out as a metal with its U, which suits insulators: a U favours moments, and an order of charges or orbitals that would open a gap can be missed."]}, "run_times": {"this_property": ["r²SCAN+U relaxation in a fixed cell, 3 runs (10 atoms, 9×9×9 k-mesh, spin-polarised): from 8 s (3 steps) to 10 s (4 steps) on 16 vCPUs (AMD EPYC), summing to 27 s."]}}